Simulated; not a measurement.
{"formula": "CdAu2F12", "space_group": "C2/c", "property": "Bader charges", "method": {"name": "r²SCAN, with Bader's analysis of the density", "program": "our DFT code", "known_error": "In our tests on over 100 crystals, our DFT code's and VASP's mean charges of an element differed by 0.01 e in the median, and by about 0.3 e at most, in perchlorates, where our DFT code's match a calculation with all the electrons."}, "notes": ["Sites are numbered by element in the order of the structure's list, and are given only where an element's atoms differ by 0.05 e or more.", "A Bader charge is not an oxidation state: in a salt it's usually smaller, and in an alloy it also counts how the atoms share the space.", "Our own script averages the atoms' charges, and gives any maximum of the density on a bond between two like atoms of a non-metal or metalloid to those atoms.", "The values leave out spin–orbit coupling.", "The remaining notes are on the crystal's structure and ground state.", "In our tests on compounds of Rh, Ir, Pd, Pt or Au with oxygen or a halogen, the gap in r²SCAN was typically 30 to 50% narrower than HSE06's, which may itself be too wide."], "caution": "The crystal's structure or ground state is in some doubt; see the notes after the results.", "values": {"mean_charges_e": {"Cd": 1.59, "Au": 2.22, "F": -0.5}, "charges_of_unlike_sites_e": {"F1": -0.55, "F2": -0.56, "F3": -0.45, "F4": -0.45, "F5": -0.57, "F6": -0.43}, "mean_basin_volumes_Å3": {"Cd": 14.3, "Au": 11.3, "F": 14.9}}, "structure": {"cell": {"a": 11.291, "b": 8.792, "c": 10.025, "beta": 118.31}, "sites": [["Cd", "4e", 0, 0.1835, 0.25], ["Au", "8f", 0.2509, 0.4988, 0.8679], ["F", "8f", 0.1359, 0.3497, 0.2232], ["F", "8f", 0.1335, 0.0088, 0.2265], ["F", "8f", 0.1354, 0.146, 0.9907], ["F", "8f", 0.1376, 0.4873, 0.4578], ["F", "8f", 0.1372, 0.1601, 0.4984], ["F", "8f", 0.1417, 0.3449, 0.7372]], "relaxed_in": "r²SCAN", "starting_structure": "a measured one from the Crystallography Open Database"}, "ground_state": {"method": "r²SCAN", "program": "our DFT code", "energy_above_hull_meV_per_atom": 0, "magnetic_order": "none"}, "notes_on_the_results": {"notes": ["The remaining notes are on the crystal's structure and ground state.", "Started from a learned potential's guess instead, DFT relaxes the crystal into another form, with space group C2/c and 14.19 Å³ per atom, which is 4 meV per atom lower."]}, "run_times": {"this_property": ["Our DFT code, r²SCAN single point with Bader charges (30 atoms, 100 k-points): 23 s on 16 vCPUs (AMD EPYC)."]}}